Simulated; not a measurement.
{"formula": "K2GeS6O21", "space_group": "P-3", "property": "spin–orbit splittings at the band edges", "method": {"name": "r²SCAN with spin–orbit coupling", "program": "dft", "known_error": "In our tests on 11 semiconductors with no atom heavier than tellurium, r²SCAN's split-off energies were typically 5% under the measured ones (in Carrier and Wei, arXiv:cond-mat/0403409), while its gaps are usually too narrow, and its spin splittings have had only one test against measurement (Sakano et al., arXiv:1205.3005)."}, "notes": ["The bands, and so the gap, were made self-consistent with spin–orbit coupling, with no atom moved.", "The crystal has an inversion, which with time reversal keeps every level twofold, so no band's spins are split.", "Coordinates of k are in the reciprocal axes of the conventional cell.", "The remaining notes are on the crystal's structure and ground state.", "The gap in r²SCAN is typically 20 to 30% too narrow, by our tests."], "structure": {"cell": {"a": 9.631, "c": 10.857}, "sites": [["K", "2d", "1/3", "2/3", 0.0552], ["K", "2d", "1/3", "2/3", 0.6276], ["Ge", "2c", 0, 0, 0.2555], ["S", "6g", 0.0726, 0.3371, 0.8403], ["S", "6g", 0.1645, 0.815, 0.3463], ["O", "6g", 0.0056, 0.336, 0.7008], ["O", "6g", 0.0266, 0.6437, 0.0725], ["O", "6g", 0.0531, 0.1723, 0.8518], ["O", "6g", 0.0532, 0.1757, 0.3595], ["O", "6g", 0.1499, 0.4315, 0.253], ["O", "6g", 0.1845, 0.7656, 0.4652], ["O", "6g", 0.2228, 0.7634, 0.83]], "relaxed_in": "r²SCAN", "starting_structure": "a calculated one from the Materials Project"}, "values": {"r²SCAN_gap_without_the_coupling_eV": 4.96, "r²SCAN_gap_with_the_coupling_eV": 4.96, "valence_top_at": "near k = (0.67, −0.33, 0.33)", "conduction_bottom_at": "Γ", "valence_spin_splitting_meV": 0, "valence_spin_splitting_coefficient_α_eV_Å": 0, "conduction_spin_splitting_meV": 0, "conduction_spin_splitting_coefficient_α_eV_Å": 0}, "ground_state": {"method": "r²SCAN", "program": "dft", "energy_above_hull_meV_per_atom": 0, "magnetic_order": "none"}, "notes_on_the_results": {"notes": ["Without the coupling, neither edge is a threefold level that lies clear of the other bands, so no split-off energy is given."]}, "run_times": {"this_property": ["r²SCAN+SOC single point with band energies (60 atoms, 12 k-points, with a search for the band edges over many further k-points): 71 s on 16 vCPUs (Intel Xeon)."]}}